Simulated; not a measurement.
{"formula": "Ta5Mo2", "space_group": "C2/m", "property": "electric field gradients and quadrupole couplings", "method": {"name": "r²SCAN", "program": "dft", "known_error": "In our tests on 74 crystals, 83 quadrupole couplings of various elements lay typically 10% from the measured ones, and within 25% four times in five, though small ones can be far off."}, "notes": ["The gradients are for atoms at rest. Vzz is the tensor's principal value of largest size. A coupling is the size of eQVzz/h, for the isotope's tabulated quadrupole moment Q (Stone, IAEA, INDC(NDS)-0833, 2021). A site's number counts its element's sites in the structure's order.", "Spin–orbit coupling is left out, which can move the gradients at and beside Ta. In our tests it moved some heavy elements' by next to nothing, and Bi's in Bi₂Se₃ by over half."], "caution": "Some of these results are doubtful; see the notes after them.", "structure": {"cell": {"a": 10.327, "b": 3.24, "c": 7.311, "beta": 98.87}, "sites": [["Ta", "2a", 0, 0, 0], ["Ta", "4i", 0.1358, 0, 0.4326], ["Ta", "4i", 0.2756, 0, 0.8487], ["Mo", "4i", 0.4295, 0, 0.2822]], "relaxed_in": "r²SCAN", "starting_structure": "a calculated one from the Alexandria database"}, "values": {"sites": {"Ta1": {"Vzz_1e21_V_per_m2": -4.63, "asymmetry": 0.06, "isotope": "181Ta", "quadrupole_coupling_size_MHz": 355, "highest_NQR_line_MHz": 76.0}, "Ta2": {"Vzz_1e21_V_per_m2": -1.36, "asymmetry": 0.66, "isotope": "181Ta", "quadrupole_coupling_size_MHz": 104, "highest_NQR_line_MHz": 21.3}, "Ta3": {"Vzz_1e21_V_per_m2": 1.62, "asymmetry": 0.65, "isotope": "181Ta", "quadrupole_coupling_size_MHz": 124, "highest_NQR_line_MHz": 25.4}, "Mo": {"Vzz_1e21_V_per_m2": -1.41, "asymmetry": 0.99, "isotope": "95Mo", "quadrupole_coupling_size_MHz": 0.752, "highest_NQR_line_MHz": 0.199}}}, "ground_state": {"method": "r²SCAN", "program": "dft", "energy_above_hull_meV_per_atom": 0, "magnetic_order": "none"}, "notes_on_the_results": {"notes": ["At Mo, a coarser mesh of k-points changes the gradient by 5%.", "By Löwdin's projections, Mo's d orbitals hold 5.45 electrons, and dxy + dx²−y² − (dxz + dyz)/2 − dz² is −0.01, with z along the axis of Vzz. These counts move charge from anions to cations, so they compare only between sites with like neighbours, and to about 0.03 electron. A positive imbalance makes Vzz more positive, but uneven p orbitals, which aren't counted, often outweigh it.", "At Ta1, Ta2 and Ta3, a coarser mesh of k-points may change the gradient by up to a quarter, or by 0.04 × 10²¹ V/m² where it is small.", "Where the asymmetry is near 1, Vzz's sign and axis say little."]}, "run_times": {"this_property": ["r²SCAN single point with electric field gradients, 2 runs (7 atoms): 12 s (1,620 k-points) and 27 s (3,750 k-points) on 16 vCPUs (AMD EPYC).", "r²SCAN single point (7 atoms, 768 k-points): 7 s on 16 vCPUs (AMD EPYC).", "Together these used 12 vCPU-minutes."]}}